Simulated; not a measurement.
{"formula": "HgZn2Se3", "space_group": "Cc", "property": "Pockels effect", "method": {"name": "r²SCAN perturbation theory for χ⁽²⁾, the Raman tensors and the Born charges, and r²SCAN+rVV10 finite displacements for the vibrations at Γ, in a clamped cell at 0 K and at low optical frequency", "program": "The DFT code, with our own scripts for combining those by Veithen, Gonze and Ghosez's formula", "known_error": "In our tests on three crystals whose gaps in r²SCAN are under 1.5 eV, CdSe's r was 0.9 times the measured one, GaAs's 1.4 times, and CuCl's had the wrong sign."}, "notes": ["r is in Voigt's notation, with x along a, y along b and z normal to both. Symmetry gives the entries that aren't listed, and all change sign in the inverted crystal.", "Each largest value is over all polarisations of the light and directions of the field. The field's sense, which isn't given, is the one that makes r positive, and its parts' signs follow that.", "A field E changes the refractive index n by −n³rE/2.", "The electrons' and the ions' parts are given for the six largest entries only.", "The tests that give the known error had no compound of Hg.", "The values leave out spin–orbit coupling.", "The remaining notes are on the crystal's structure and ground state.", "Without spin–orbit coupling, a narrow gap in r²SCAN+rVV10 of a compound of Sb, Te, Hg or Tl can be too wide as well as too narrow.", "With spin–orbit coupling a gap in r²SCAN+rVV10 is usually too narrow, so it needn't be nearer the real one than the gap without."], "values": {"largest_r_pm_per_V": 8.23, "largest_n3r_pm_per_V": 179, "largest_n3r_over_the_permittivity_along_the_field_pm_per_V": 13.5, "of_the_largest_r": {"light_polarised": "at θ = 9° from z and φ = 0° from x", "field": "at θ = 15° from z and φ = 180° from x", "electrons_part_pm_per_V": 4.32, "ions_part_pm_per_V": 3.91, "clamped_permittivity_along_the_field": 13.3, "vibrations_that_give_most": [{"frequency_cm-1": 41, "part_pm_per_V": 2.34, "kinetic_energy": "48% on Hg, 27% on Se and 25% on Zn"}, {"frequency_cm-1": 29, "part_pm_per_V": 1.12, "kinetic_energy": "69% on Hg and 22% on Se"}]}, "r_pm_per_V": {"r33": -7.99, "r21": -5.2, "r62": -4.43, "r23": 4.29, "r11": 4.08, "r51": 3.43, "r42": 3.25, "r13": 3.15, "r31": 1.01, "r53": -0.72}, "electrons_parts_pm_per_V": {"r33": -4.45, "r21": -3.14, "r62": -3.16, "r23": 2.23, "r11": 3.26, "r51": 2.19}, "ions_parts_pm_per_V": {"r33": -3.54, "r21": -2.06, "r62": -1.28, "r23": 2.06, "r11": 0.82, "r51": 1.24}, "refractive_indices_for_light_polarised": {"at θ = 36° from z and φ = 180° from x": 2.772, "along b": 2.792, "at θ = 54° from z and φ = 0° from x": 2.815}}, "structure": {"cell": {"a": 7.094, "b": 12.335, "c": 7.073, "beta": 109.09}, "sites": [["Hg", "4a", 0, 0.0873, 0], ["Zn", "4a", 0.0025, 0.417, 0.0037], ["Zn", "4a", 0.0034, 0.2545, 0.5056], ["Se", "4a", 0.1055, 0.4184, 0.3698], ["Se", "4a", 0.1379, 0.2629, 0.8726], ["Se", "4a", 0.1405, 0.0947, 0.3961]], "relaxed_in": "r²SCAN+rVV10", "starting_structure": "a calculated one from the Alexandria database"}, "ground_state": {"method": "r²SCAN+rVV10", "program": "dft", "energy_above_hull_meV_per_atom": 15, "magnetic_order": "none"}, "notes_on_the_results": {"notes": ["The electrons' response keeps r²SCAN's own gap, which is about 0.9 eV on its k-mesh, though a mesh can miss the band edges. The cell is clamped, as above its acoustic resonances, so the part that a piezoelectric strain adds is left out.", "The product n³r is largest for about the same light and field as r.", "The ratio of n³r to the clamped permittivity along the field is largest for about the same light and field as r."]}, "run_times": {"this_property": ["r²SCAN DFPT Raman tensors and χ⁽²⁾ with their ground state (12 atoms, 4×4×4 k-mesh, 6×6×6 k-mesh for the density and further k-points of its own for the field's response): 43 min on 16 vCPUs (AMD EPYC).", "r²SCAN+rVV10 finite-difference Γ-point phonons with their ground state (12 atoms, 100 k-points): 5.0 min on 16 vCPUs (AMD EPYC).", "r²SCAN DFPT permittivity and Born charges with their ground state (12 atoms, 100 k-points, further k-points of its own for the field's response): 8 s on one H100 GPU.", "Together these used 13 vCPU-hours and 8 s of an H100."]}}